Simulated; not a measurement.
{"step": "Cu(acac)* → Cu(CH3C(O)CHC(CH2)O)* + H*", "abbreviations": {"acac": "acetylacetonate, C5H7O2"}, "face": "η₂-CuAl(001)", "about": "Part of a network of reactions for the thermal atomic layer deposition of CuAl on itself. The slab was cut from the crystal at rev-vdW-DF2's lattice (a = 12.064, b = 4.085, c = 6.914 Å), and is 11.3 Å thick, with its lowest 70% of atoms held and Al and Cu outermost. That cell is monoclinic, with β = 124.9°. In rev-vdW-DF2 it had the lowest surface energy of 43 endings of 6 low-index faces that aren't polar, each in its smallest cell, at chemical potentials midway between those of the film's equilibria with its two neighbouring solids. In rev-vdW-DF2's tests of this slab with Cl, CO and an adatom, a finer k-mesh than the energies' moved an energy of adsorption by up to 0.02 eV (1.6%), a wider cell (where the site was the same) by 0.01 eV (1.1%), and more held layers by 0.05 eV (3.6%), where the percentages are of those energies' mean size. The film is taken to be this form of the crystal, though it may grow in another, or be amorphous.", "method": "Plane-wave PAW DFT in our DFT code. rev-vdW-DF2 made the structures and vibrations, from starts that learned potentials proposed, and r²SCAN+rVV10, optB88-vdW and RPBE are single points on those structures. optB88-vdW is close kin to rev-vdW-DF2, so their agreement shows little, and RPBE has no dispersion, so it binds large fragments too weakly. A star marks what is adsorbed. Each fragment is alone in its cell on a clean face, where a film that grows is crowded and rough. Energies are electronic, with no zero-point energy unless they say so. The slab is Al60Cu55, with its lowest 80 atoms held, in a cell of 1.23 nm² by 30 Å, with a dipole correction. Its k-mesh is 2×2 shifted for structures and 3×3 shifted for energies, which are extrapolated from a Gaussian smearing of 0.2 eV. Each energy had a search for lower electronic states. rev-vdW-DF2's also tested for a magnet, and the other methods have spin only where it found one. Wavenumbers are with the slab held still, so by the reduced mass the stretch of a bond to one of its atoms is too low, by up to about half where that atom is much the lighter. Reactants and products are each at their lowest found, and apart, from runs that aren't among those timed here. Atoms count as bonded within 1.22 times the sum of their covalent radii plus 0.1 Å, and hollows of different stacking aren't told apart.", "search": "The learned potential PET-MAD began 18 scans and 40 guesses with the bonds half made, and refined the lowest, which it also tried at 24 other places. Another learned potential climbed from 32 copies of the lowest tops. DFT tried 2 of the lowest paths, and a lower one may exist. Moves between sites and conformers are taken to be faster than the step. One calculator jumped between all these structures, which is the likely cause of any warning on its trajectory's energy.", "known_errors": ["Against 15 barriers of small molecules on Ru, Rh, Ir and NiAl, derived from measurements (three are those of functionals that match molecular beams, one of them RPBE), the mean absolute error was 0.41 eV (46% of the mean size) in rev-vdW-DF2, 0.50 (55%) in r²SCAN+rVV10, 0.35 (39%) in optB88-vdW and 0.16 (18%) in RPBE. On average rev-vdW-DF2 put the 7 from the gas 0.56 eV (77%) too low, the 5 splittings on the surface 0.29 eV (31%) too low and the 3 recombinations 0.28 eV (22%) too high. In rev-vdW-DF2, 29 differences between them of over 0.2 eV (0.87 on average) were 58% off, and 86% had the right sign. So rev-vdW-DF2 missed our pass mark (0.2 eV and 25%, with differences under 50% off and 85% right in sign). RPBE met it. Trends between faces are barely tested. No measured case had a halogen, a precursor or a large ligand, or was on Mo or a silicide.", "In all 26 whole reactions that were checked against tabulated enthalpies (of metal halides, carbonyls and RuO₄), all four methods put the way from the gaseous precursor to the film too far uphill, by a mean 1.6 to 1.9 eV a molecule (47% to 57% of the mean size). Their spread doesn't show this error, and how it's shared among the steps is unknown.", "A random 162 steps were searched again on PET-MAD alone, about three times as hard and from another seed. In rev-vdW-DF2 its top was over 0.1 eV lower (about 14% of a typical barrier) in 24, and that much higher in 11. Only 10 of the lower ones were converged saddles that lead to the products, and those were at most 0.5 eV lower.", "As a test of the program alone, VASP made r²SCAN+rVV10 single points on the same structures for 1099 steps of smaller fragments without spin. Its barriers differed from our DFT code's by a mean 0.004 eV (0.6% of their mean size), and by at most 0.03."], "outcome": "The top is a saddle that was converged on DFT's forces, with a negative curvature along its mode. DFT relaxations from its two sides gave the structures before and after it. Those could stop at 0.05 eV/Å, so either may be a shelf and no true minimum.", "top_above_the_reactants_eV": {"rev-vdW-DF2": 1.03, "r²SCAN+rVV10": 1.06, "optB88-vdW": 1.05, "RPBE": 0.93, "range": "0.13 eV, 13% of their mean size (0.03 eV without RPBE)"}, "reaction_energy_eV": {"rev-vdW-DF2": -0.24, "r²SCAN+rVV10": -0.32, "optB88-vdW": -0.27, "RPBE": -0.26, "range": "0.08 eV, 29% of their mean size (0.08 eV without RPBE)", "signs": "agree"}, "rates": {"about": "By transition-state theory, at kT/h over the highest in free energy of the top and the two sides, with no tunnelling, diffusion or count of equivalent paths. Where two fragments meet, a constant is per site, and is to be multiplied by both coverages. The adsorbate's atoms vibrate harmonically on a rigid slab, with imaginary modes and those under 50 cm⁻¹ raised to that, which understates the entropy of what is loosely bound.", "°C": [200, 300, 400], "forward": {"rev-vdW-DF2_zero_point_change_to_the_top_eV": -0.16, "rev-vdW-DF2_prefactor_over_the_top_at_300_°C_per_s": "1.1e+13", "log10_rate_constant_per_s": {"rev-vdW-DF2": [3.6, 5.3, 6.5], "r²SCAN+rVV10": [3.4, 5.1, 6.3], "optB88-vdW": [3.5, 5.2, 6.4], "RPBE": [4.7, 6.2, 7.3], "range": [1.3, 1.1, 1.0], "range_without_RPBE": [0.2, 0.2, 0.2]}}, "backward": {"rev-vdW-DF2_zero_point_change_to_the_top_eV": -0.05, "rev-vdW-DF2_prefactor_over_the_top_at_300_°C_per_s": "8.5e+12", "log10_rate_constant_per_s": {"rev-vdW-DF2": [-0.2, 2.1, 3.8], "r²SCAN+rVV10": [-1.3, 1.2, 3.0], "optB88-vdW": [-0.6, 1.8, 3.4], "RPBE": [0.7, 2.9, 4.4], "range": [2.0, 1.7, 1.4], "range_without_RPBE": [1.1, 0.9, 0.8]}}}, "in_rev-vdW-DF2": {"apart": {"Cu(acac)*": "Cu to 3 Al and 2 Cu; C to 1 Al; O to 1 Al (×2)", "Cu(CH3C(O)CHC(CH2)O)*": "Cu to 3 Al and 2 Cu; C to 1 Al; O to 1 Al (×2)", "H*": "H to 1 Al"}, "along_the_path": {"before": {"eV_against_the_top_on_the_structures_mesh": -0.66, "parting_C2–H3_Å": 1.11, "bonded": "Cu to 3 Al and 2 Cu; O to 1 Al (×2)"}, "top": {"eV_against_the_top_on_the_structures_mesh": 0.0, "parting_C2–H3_Å": 1.62, "bonded": "Cu to 3 Al and 2 Cu; H to 1 Al; O to 1 Al (×2)"}, "after": {"eV_against_the_top_on_the_structures_mesh": -0.37, "parting_C2–H3_Å": 3.01, "bonded": "Cu to 3 Al and 2 Cu; H to 1 Al; O to 1 Al (×2)"}}, "at_the_top": {"bonds_to_the_slab_Å": {"Cu1–Al(s)": [2.4, 2.63, 2.79], "Cu1–Cu(s)": [2.42, 2.56], "H3–Al(s)": [1.73], "O7–Al(s)": [1.83], "O15–Al(s)": [1.86]}, "own_bonds_Å": {"C2–C6": 1.38, "Cu1–O7": 2.09, "C6–O7": 1.36, "C6–C8": 1.43, "C8–C10": 1.36, "C10–C11": 1.49, "Cu1–O15": 2.03, "C10–O15": 1.36}, "bader_charge_e": -1.96, "bader_charges_e": {"Cu1": -0.03, "C2": -0.04, "C6": 0.56, "O7": -1.34, "C8": -0.02, "C10": 0.52, "C11": 0.03, "O15": -1.33}, "work_function_eV": {"clean": 4.09, "with_it": 3.85}, "d_band_centre_of_the_bonded_atoms_when_clean_eV": -3.68, "largest_move_of_a_slab_atom_Å": 0.4, "wavenumbers_cm-1": "756i 60 82 99 114 130 160 183 206 217 237 261 310 354 409 458 486 513 571 629 647 761 808 893 901 940 985 1009 1017 1094 1145 1282 1304 1354 1366 1409 1425 1510 1582 2915 2963 3037 3038 3085 3135", "structure_Å": "Cu1 0.00 0.00 1.26; C2 2.96 -2.69 3.00; H3 2.87 -3.71 1.74; H4 3.04 -3.43 3.80; H5 3.88 -2.24 2.64; C6 1.76 -2.00 2.84; O7 1.71 -1.03 1.89; C8 0.56 -2.45 3.47; H9 0.70 -3.05 4.37; C10 -0.73 -2.25 3.07; C11 -1.92 -2.77 3.82; H12 -1.62 -3.33 4.72; H13 -2.57 -1.93 4.12; H14 -2.52 -3.42 3.17; O15 -1.08 -1.59 1.93; Cu(s) 0.11 -0.31 -1.27; Al(s) 2.28 -0.74 0.17; Al(s) -1.30 1.47 -0.12; Cu(s) 1.21 1.64 -0.04; Al(s) -1.16 -2.32 0.23; Al(s) 2.42 -4.36 0.21"}}, "run_times": ["a search for a fragment's poses with the learned potential PET-MAD (130 atoms): 1,705 s on 16 vCPUs (AMD EPYC).", "a search for a step's saddles with the learned potential PET-MAD (130 atoms): 2,111 s on 16 vCPUs (Intel Xeon).", "rev-vdW-DF2 search for a saddle and its ends in our DFT code, with the learned potential PET-MAD choosing the steps (130 atoms): 3,778 s on 16 vCPUs (Intel Xeon).", "rev-vdW-DF2 relaxation of a slab in our DFT code (115 atoms): 109 s on 16 vCPUs (Intel Xeon).", "rev-vdW-DF2 single point on a slab in our DFT code, with a search for lower electronic states, 3 runs (115 to 130 atoms): 36 to 521 s each on 16 vCPUs (AMD EPYC).", "r²SCAN+rVV10 single point on a slab in our DFT code, with a search for lower electronic states, 2 runs (115 to 130 atoms): 228 to 245 s each on 16 vCPUs (AMD EPYC).", "optB88-vdW single point on a slab in our DFT code, with a search for lower electronic states, 2 runs (115 to 130 atoms): 83 to 135 s each on 16 vCPUs (AMD EPYC, Intel Xeon).", "RPBE single point on a slab in our DFT code, with a search for lower electronic states, 2 runs (115 to 130 atoms): 85 to 138 s each on 16 vCPUs (AMD EPYC, Intel Xeon).", "searches for saddles and their ends with a learned potential, and not DFT (130 atoms): 36 s on one shared H100.", "rev-vdW-DF2 force constants of an adsorbate by finite differences in our DFT code, 3 runs (130 atoms): 698 to 2,808 s each on 16 vCPUs (AMD EPYC, Intel Xeon)."]}